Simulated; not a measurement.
{"defect": "interstitial C", "place": "in the electrode's outer plane at interface 1", "stack": "amorphous SiO₂ between Mo(110) electrodes with 1.8 more O per nm²", "series": ["Interstitial C, in a stack of amorphous SiO₂ between Mo(110) electrodes with 1.8 more O per nm², by its depth", "Interstitials at interface 1, in a stack of amorphous SiO₂ between Mo(110) electrodes with 1.8 more O per nm², by the element", "Interstitial C at the interface, for amorphous SiO₂ between electrodes, by the electrode"], "model": "The clean cell has 210 atoms and an area of 112 Å², with sides of 10.3 and 10.9 Å. It repeats the electrode and the oxide with no vacuum, so it's a shorted capacitor with two interfaces, whose outer planes of metal are 19.5 Å apart. The electrode is 5 atomic planes of bcc Mo(110). It has r²SCAN's lattice. The oxide has 2 O atoms beyond its formula for each interface. The learned potential PET-MAD melted the oxide and cooled it over 19 ps to its bulk's density, with springs that kept the electrode whole, the silica fully bonded and the layers from mixing. r²SCAN took the lowest of 2 such stacks, tried 14 local disturbances on it (none of the last round lowered it by over 0.06 eV), and relaxed its atoms and period. It is one model, and a real interface has many structures. A barrier comes from a straight line through the oxide's inner potentials, extended towards the metal, though in a glass they can bend. ", "method": "Plane-wave PAW DFT, with waves that fade out about a cutoff of 510 eV and end at 561, a shifted 2×2×1 k-mesh and 0.2 eV of Gaussian smearing, extrapolated to none. The meta-GGA r²SCAN relaxed all the atoms. The screened hybrid HSE06, the meta-GGA LAK and the GGA PBEsol are single points on its structures. Each functional's last run had a search for lower electronic states, and a free spin unless a note says otherwise. A hybrid gives the oxide the widest gap of these, and is the least suited to the metal. The learned potential PET-MAD tried it in 14 voids of this region, and relaxed 24 more starts around the best. r²SCAN relaxed 5 of the resulting forms. Before r²SCAN's lowest form was chosen, another learned potential relaxed 64 distortions of the best so far, and r²SCAN relaxed 1 of the new forms that it gave. The lattice is the clean stack's. Every formation energy includes r²SCAN's step to a 4×4×1 mesh, which is +0.02 eV. The oxide's band edges are its bulk's in the same functional, lined up by the potential at its inner atoms. A glass's lie in the tails of its bands. The cell is neutral, so any charge on the defect comes from the electrodes, whose Fermi level sets it. Every value is for this cell's 8.9 × 10¹³ defects per cm², with no correction to a lone defect. Inside the oxide that density favours smaller charges, lowers a positive defect's levels and raises a negative one's. No value has vibrations or temperature.", "known_errors": "Against 10 measured barriers for electrons, in stacks with stoichiometric interfaces, HSE06 was 1.34 eV off on average (42% of their size), mostly too low. That failed our check, as it did no better between like cases than predicting no change. Against 8 measured barriers for electrons, in stacks with oxidised interfaces, HSE06 was 0.80 eV off on average (25% of their size), mostly too low. That failed our check, as it did no better between like cases than predicting no change. A defect's shift of the barrier had the measured sign in 9 of 9 cases in HSE06, as a median over sites, though 7 of those medians were under 0.1 eV. No formation energy or size of a shift was checked. Where this model's barriers differ from a real gate's, a defect inside the oxide can take another charge there, and its energy differs by about its charge times that. In r²SCAN, doubling the cell's area (at one k-point) lowered the formation energies of charged defects inside the oxide by 0.07 to 0.21 eV in HfO₂ (four cases, averaging 3.5% of their mean size) and by 0.4 to 0.5 eV in SiO₂ (three, 23%). It moved two in amorphous Al₂O₃ by −0.1 and +0.7 eV, the second of which had rebuilt the small cell's glass, and two at an interface by up to 0.06 eV. A harder search, from other random starts, agreed within 0.02 eV in 22 of 23 sampled cases, and lowered one O vacancy in a glass by 1.4 eV (23%). Both used only PET-MAD. Further starts from another learned potential lowered 5 of 50 cases by over 0.1 eV, by a median of 0.4 eV (19%) and up to 4.8, and the method says whether this case had those. No search annealed, so a lower form can still be missed, above all in a glass.", "conventions": "A formation energy exchanges atoms with graphite. A solid element has its r²SCAN structure and no spin. Edges and peaks count from the Fermi level, and the near atoms' places from the defect, with z rising through the oxide from interface 1 to 2. The barrier runs from the Fermi level to the oxide's conduction edge. The bands' shift fades towards a far electrode because the two are shorted. The barrier's shift follows that of the bands back to the nearer interface, and a positive one raises the electrode's effective work function.", "formation_energy_eV": {"HSE06": -0.55}, "electron_barrier_of_the_clean_interface_eV": {"HSE06": 3.04, "LAK": 2.46, "r²SCAN": 2.7, "PBEsol": 2.35}, "shift_of_that_barrier_eV": {"HSE06": -0.1, "LAK": -0.1, "r²SCAN": -0.1, "PBEsol": -0.1}, "agreement_of_the_functionals": {"formation_energy": "the same sign in all, with a spread of 0.47 eV, or 125% of its mean size", "shift_of_the_barrier": "the same sign in all, with a spread of 0.00 eV, or 0% of its mean size"}, "relaxed_structure": {"r²SCAN": {"bonds_angstrom": {"C211": {"Mo76": 1.96, "Mo66": 2.01, "Mo77": 2.09, "Mo65": 2.15, "Mo50": 2.5}}, "new_bonds_between_host_atoms_angstrom": {"Mo76–O193": 2.22}, "broken_bonds_angstrom": {"Mo66–Mo76": 3.94}, "largest_move_of_a_host_atom_angstrom": {"within 5 Å": 0.59, "beyond": 0.26}, "near_atoms_angstrom": {"C211": [0.0, 0.0, 0.0], "Mo76": [1.48, 1.28, -0.1], "Mo66": [-1.49, -1.29, -0.39], "Mo77": [-1.42, 1.5, -0.32], "Mo65": [1.36, -1.61, -0.42], "Mo50": [-0.05, -0.05, -2.5], "O87": [-1.82, -1.1, 2.85], "Mo60": [-0.32, 2.66, -2.42], "Si176": [-2.31, -2.18, 1.73], "Mo49": [2.55, -0.73, -2.49], "O193": [1.88, 2.88, 1.39], "Mo63": [-2.74, 0.64, -2.43], "Mo52": [0.13, -2.79, -2.46], "O117": [-2.56, 2.61, 0.86], "Mo80": [3.86, 0.3, -0.3], "Mo69": [-0.98, -3.77, -0.2], "Mo59": [2.33, 2.01, -2.44]}}}, "other_minima_without_the_electronic_search": {"r²SCAN": [{"eV_higher": 0.27, "bonded_to": "five Mo"}, {"eV_higher": 0.31, "bonded_to": "five Mo"}, {"eV_higher": 0.35, "bonded_to": "five Mo"}, {"eV_higher": 1.06, "bonded_to": "five Mo"}]}, "electrons": {"HSE06": {"oxide_edges_nearest_the_defect_in_the_clean_stack_eV": {"valence": -4.43, "conduction": 3.04}, "bader_charges": {"C211": -1.43, "Mo76": 0.55, "Mo66": 0.31, "Mo77": 0.68, "Mo65": 0.38, "Mo50": 0.19}, "their_changes_from_the_clean_stack": {"Mo76": 0.53, "Mo66": 0.29, "Mo77": 0.38, "Mo65": 0.31, "Mo50": 0.08}, "spin_on_the_near_atoms_muB": 0.0, "shift_of_the_oxide's_bands_eV_by_distance_from_that_interface": {"4 Å": -0.09, "7 Å": -0.06, "10 Å": -0.05, "13 Å": -0.03, "16 Å": -0.01}}, "LAK": {"oxide_edges_nearest_the_defect_in_the_clean_stack_eV": {"valence": -3.76, "conduction": 2.46}, "bader_charges": {"C211": -1.53, "Mo76": 0.55, "Mo66": 0.39, "Mo77": 0.69, "Mo65": 0.4, "Mo50": 0.21}, "their_changes_from_the_clean_stack": {"Mo76": 0.55, "Mo66": 0.34, "Mo77": 0.4, "Mo65": 0.35, "Mo50": 0.09}, "spin_on_the_near_atoms_muB": 0.0, "shift_of_the_oxide's_bands_eV_by_distance_from_that_interface": {"4 Å": -0.09, "7 Å": -0.07, "10 Å": -0.05, "13 Å": -0.03, "16 Å": -0.02}}, "r²SCAN": {"oxide_edges_nearest_the_defect_in_the_clean_stack_eV": {"valence": -3.66, "conduction": 2.7}, "bader_charges": {"C211": -1.43, "Mo76": 0.55, "Mo66": 0.33, "Mo77": 0.68, "Mo65": 0.38, "Mo50": 0.19}, "their_changes_from_the_clean_stack": {"Mo76": 0.53, "Mo66": 0.3, "Mo77": 0.38, "Mo65": 0.31, "Mo50": 0.09}, "spin_on_the_near_atoms_muB": 0.0, "shift_of_the_oxide's_bands_eV_by_distance_from_that_interface": {"4 Å": -0.09, "7 Å": -0.07, "10 Å": -0.05, "13 Å": -0.03, "16 Å": -0.02}}, "PBEsol": {"oxide_edges_nearest_the_defect_in_the_clean_stack_eV": {"valence": -3.28, "conduction": 2.35}, "bader_charges": {"C211": -1.32, "Mo76": 0.52, "Mo66": 0.28, "Mo77": 0.65, "Mo65": 0.36, "Mo50": 0.17}, "their_changes_from_the_clean_stack": {"Mo76": 0.5, "Mo66": 0.27, "Mo77": 0.35, "Mo65": 0.28, "Mo50": 0.09}, "spin_on_the_near_atoms_muB": 0.0, "shift_of_the_oxide's_bands_eV_by_distance_from_that_interface": {"4 Å": -0.09, "7 Å": -0.06, "10 Å": -0.05, "13 Å": -0.03, "16 Å": -0.01}}}, "run_times": ["survey of an interstitial's places with the learned potential PET-MAD (211 atoms): 199 s on 16 vCPUs (AMD EPYC).", "search of the defect's forms with the learned potential PET-MAD (211 atoms): 357 s on 16 vCPUs (AMD EPYC).", "relaxation with r²SCAN, 8 runs (210 to 211 atoms): 91 to 691 s each on 16 vCPUs (AMD EPYC, Intel Xeon, Intel Xeon 6975P-C).", "single point with r²SCAN, 4 runs (210 to 211 atoms): 262 to 1,266 s each on 16 vCPUs (AMD EPYC, Intel Xeon 6975P-C).", "relaxations with a learned potential, and not DFT (211 atoms): 9 s on one shared H100.", "single point with HSE06 (210 atoms): 191 s on one H200.", "single point with HSE06 (211 atoms): 220 s on one H100.", "single point with LAK, 2 runs (210 to 211 atoms): 1,260 to 2,880 s each on 16 vCPUs (AMD EPYC, AMD EPYC 9755).", "single point with PBEsol, 2 runs (210 to 211 atoms): 340 to 480 s each on 16 vCPUs (AMD EPYC, AMD EPYC 9R45)."]}